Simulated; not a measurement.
{"formula": "BiInS2", "space_group": "P2", "property": "orbital make-up of the electronic states", "method": {"name": "r²SCAN+rVV10, with Löwdin's projections of the states", "program": "our DFT code", "known_error": "In our tests on 61 crystals, our DFT code and VASP agreed within 0.05 eV on a centre and 1 point on a share nine times in ten, but another choice of orbitals often changes a share by 10 to 60% of itself, and typically moves a centre by 0.1 eV, or by 0.3 for an early metal's d and 0.7 for a metal's p."}, "notes": ["Our DFT code projects the states on free atoms' orbitals, made orthogonal by Löwdin's method, and our own script averages over energy, so counts and shares are approximate.", "A shell's centre is the mean energy of the middle 80% of its filled states, over all its element's atoms, and its marks are the means around their 10% and 90% points. Its count includes its share of the bonds, so a formally empty shell has one too.", "Energies are from the Fermi level, and states are counted down to −17 eV. A shell may have gaps between its marks, so its centre is a mean and needn't be a level. Weight in a distant band can pull a mark far out, and the centre too.", "Densities of states are of both spins, and are converged to about 5%, except beside narrow peaks and in dips. Those at the Fermi level are averaged over about 0.1 eV, so beside a steep edge they take in its tail.", "The rest of the states lies in shells that aren't named, such as most elements' outer s, or in no orbital, as between the atoms.", "These states are calculated without spin–orbit coupling, which would split Bi 6p and In 5p."], "values": {"filled_shells": {"Bi 6s": {"electrons_per_atom": 1.9, "centre_eV": -10.68, "lower_mark_eV": -12.8, "upper_mark_eV": -6.4}, "Bi 6p": {"electrons_per_atom": 2.7, "centre_eV": -2.63, "lower_mark_eV": null, "upper_mark_eV": -0.6}, "In 5s": {"electrons_per_atom": 0.9, "centre_eV": -6.85, "lower_mark_eV": -13.8, "upper_mark_eV": -3.9}, "In 5p": {"electrons_per_atom": 1.6, "centre_eV": null, "lower_mark_eV": null, "upper_mark_eV": -2.4}, "S 3p": {"electrons_per_atom": 4.7, "centre_eV": -3.12, "lower_mark_eV": -5.9, "upper_mark_eV": -1.4}}, "states_at_the_fermi_level_per_eV_per_atom": 0.13, "mean_states_per_eV_per_atom_in_ranges_from_the_fermi_level": {"−1.5 to 0 eV": 0.37, "−0.3 to 0 eV": 0.15, "0 to 0.3 eV": 0.11, "0 to 1.5 eV": 0.17}, "shares_at_the_fermi_level_percent": {"Bi 6p": 79, "S 3p": 12, "Bi 6s": 3, "In 5s": 2, "In 5p": 2, "the rest": 3}, "states_at_the_fermi_level_per_eV_per_atom_of_its_element": {"Bi 6s": 0.016, "Bi 6p": 0.4, "In 5s": 0.009, "In 5p": 0.008, "S 3p": 0.032}}, "structure": {"cell": {"a": 6.675, "b": 3.641, "c": 8.308, "beta": 97.6}, "sites": [["Bi", "2e", 0.2347, 0, 0.4992], ["In", "1a", 0, 0.3099, 0], ["In", "1c", 0.5, 0.8221, 0], ["S", "2e", 0.1978, 0.819, 0.1793], ["S", "2e", 0.299, 0.3124, 0.8247]], "relaxed_in": "r²SCAN+rVV10", "starting_structure": "a calculated one from the Alexandria database"}, "ground_state": {"method": "r²SCAN+rVV10", "program": "our DFT code", "energy_above_hull_meV_per_atom": 49, "magnetic_order": "none"}, "notes_on_the_results": {"notes": ["Part of In 5p lies far down, among the s bands, which pull its lower mark down to −13.8 eV, and can pull its centre too, which comes out at −7.12 eV, so neither is given as a value.", "Part of Bi 6p lies far down, among the s bands, which pull its lower mark down to −7.6 eV, so that isn't given as a value.", "Within 1.5 eV of the Fermi level the density of states, per eV and atom and averaged over about 0.1 eV, is highest (0.90) at the lower end of that range. Within 1.5 eV of the Fermi level it is lowest (0.11) at +0.20 eV.", "The remaining notes are on the crystal's structure and ground state.", "Another structure of this formula, one from Alexandria in space group P2_1/m, lies 19 meV per atom below the crystal.", "Spin–orbit coupling takes the ground state's density of states at the Fermi level from 0.13 to 0.23 per eV per atom."]}, "run_times": {"this_property": ["Our DFT code, r²SCAN+rVV10 single point with density of states (8 atoms, 300 k-points, 1,440-point k-mesh for the density of states): 46 s on 16 vCPUs (AMD EPYC)."]}}